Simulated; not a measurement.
{"title": "On bare MgO(100), Zn(CH₃)₂ converts the oxide: one Mg atom leaves with CH₃ ligands, and the rest of the reagent stays", "sort": "conversion", "process": "A model of a step in thermal atomic layer etching. Materials and reagents are varied systematically, so this pair needn't be a known or workable etch.", "surface": "bare MgO(100). The reacting atom is one of the top Mg atoms, chosen for its low coordination. It starts with 5 O as neighbours.", "notation": "Each energy is that of its equation's right side less the left, so it's negative where energy is released. What isn't in square brackets is a gas.", "series": [{"series": "On oxides, Zn(CH₃)₂ converts the oxide: a metal atom leaves with CH₃ ligands, and the rest of the reagent stays", "what_changes": "the surface", "here": "bare MgO(100)"}, {"series": "On the (100) face of a rock-salt oxide, Zn(CH₃)₂ converts the oxide: a metal atom leaves with CH₃ ligands, and the rest of the reagent stays", "what_changes": "the compound", "here": "MgO"}, {"series": "On bare MgO(100), a reagent converts the oxide: one Mg atom leaves with CH₃ ligands, and the rest of the reagent stays", "what_changes": "the reagent", "here": "Zn(CH₃)₂"}], "method": {"slab": "The slab was cut from the bulk crystal, with 3 planes, of which the lowest is held. Its back is bare and relaxed. For this record DFT relaxed all but the 32 held atoms of the slab's 96 (Mg₄₈O₄₈), in a periodic cell of 11.87 by 11.87 Å at 90° (1.41 nm²) that is 25 Å high.", "dft": "Plane-wave PAW DFT in our DFT code, with a cutoff of 570 eV (around which the plane waves fade out), the Γ point alone, Gaussian smearing of 0.02 eV and a dipole correction. Each gas is one molecule in a box, at the same cutoff. Structures were converged on r²SCAN+rVV10's own forces, to 0.03 eV/Å unless a doubt says otherwise, by our optimiser, in which a learned potential only chooses the next point. Each energy is then a single point with a search for lower electronic states, magnetic ones included. The values in HSE06-D3(BJ), rev-vdW-DF2, RPBE and ωB97M-V are such single points on r²SCAN+rVV10's structures, and not those methods' own minima or saddles. RPBE has no dispersion term, so can put a state that dispersion binds, as it does a large adsorbed molecule, far too high.", "search": "Each changed surface was searched with the potential PET-MAD-S 1.6, learned from r²SCAN without spin, with D3(BJ) added, in 432 relaxations from random starts, short hot dynamics, ligands placed anew and hops of anions. Only forms in which every ligand is whole and bonded to some metal atom or the new centre, and no other metal atom has moved by over 1.6 Å, were counted. Those counts include a deeper search, from new starts and with more moves of anions, for the surface with 1 Zn in place of its Mg atom. Molecules' shapes and spins were searched with the learned potential OrbMol-v2. DFT relaxed the lowest one or few of each, and its own lowest is given. A lower form may exist."}, "known_errors": ["This sort of step hasn't been checked against measurements on surfaces.", "A search with twice the effort and another seed led DFT to a form of one of the changed surfaces over 0.1 eV lower in 11 of 46 repeated cases (by up to 1.33 eV). Those repeats were made without any deeper search. On halides, slabs with 1.5 to 2.1 times the atoms changed 12 cases' energies by 0.076 eV on average (2.1% of their mean size), and by at most 0.22. VASP, on the same structures and where it found the same total moments, changed 26 cases' energies by 0.035 eV on average (1.3% of their mean size), and by at most 0.18. A finer k-mesh changed 24 cases' energies by 0.007 eV on average (0.2% of their mean size), and by at most 0.08.", "With two or more ligands on the atom, one search alone can miss a far lower form. ", "Molecules and crystals passed our check of the changes between like cases, against measured or tabulated enthalpies, which include the vibrations that these energies lack. r²SCAN+rVV10's mean errors, with their shares of the enthalpies' mean size, were 0.17 eV (5%) for 19 sublimations of halides, 0.10 eV (9%) for 13 gaseous dimers and adducts, 0.31 eV (33%) for 9 gas reactions that each exchange two to four F for Cl (half of it from InF₃ alone) and 0.33 eV (35%) for 4 reactions that form gaseous acetylacetonates. In the first two groups its values mostly lie above the enthalpies. On r²SCAN+rVV10's structures the four shares were 4, 8, 50 and 52% in HSE06-D3(BJ); 11, 10, 39 and 46% in rev-vdW-DF2; 43, 42, 41 and 53% in RPBE; 4, 5, 35 and 24% in ωB97M-V.", "Energies are electronic ones, extrapolated to no smearing, with no zero-point, thermal or entropy terms and no spin–orbit coupling. They hold for this slab and coverage, and the slab's size wasn't varied for this case.", "These are differences between minima. No barrier was calculated, nor any decomposition of the ligands, and each gas is the one written molecule, though some would condense or form larger ones.", "A conversion counts from the free reagent and the bare surface, so it includes the binding of all that stays. The merely adsorbed reagent may lie far lower, so a negative value doesn't show that the oxide is etched."], "values": [{"quantity": "energy of the conversion", "definition": "[the starting surface] + Zn(CH₃)₂ → [the surface with 1 Zn in place of its Mg atom] + Mg(CH₃)₂", "eV": {"r²SCAN+rVV10": 2.96, "HSE06-D3(BJ)": 3.02, "rev-vdW-DF2": 2.98, "RPBE": 3.02, "ωB97M-V": 2.9}, "agreement": "The 4 methods with dispersion agree on the sign, and span 0.12 eV, or 4% of r²SCAN+rVV10's value. RPBE, without dispersion, has the same sign as r²SCAN+rVV10."}], "states": {"about": "All of these are r²SCAN+rVV10's, unless a key names another method. An atom's number is its place in the cell, and a bonded neighbour is any atom within about 1.3 times the sum of the covalent radii. A slab's gap and edges are those of the whole thin slab at its k-points, surface states and underside included, so they aren't the material's own. Where a molecule has no bound empty level, its LUMO is a state of its box. The dipole is the whole cell's, and is positive where its positive end is on top. Numbers differ from state to state. Positions are those of the reacting atom, its ligands and their bonded neighbours, or of the atoms around a vacancy, with the vacuum along +z.", "each": [{"state": "the starting surface", "formula": "Mg₄₈O₄₈", "bonded_neighbours_Å": {"Mg74": "O58 2.08, O90 2.10, O89 2.10, O85 2.10, O86 2.10"}, "bonds_that_tie_it_to_the_surface_Å": {"Mg74": [2.08, 2.1, 2.1, 2.1, 2.1]}, "bader_charges_e": {"Mg74": 1.74}, "gap_eV": {"r²SCAN+rVV10": 4.09, "HSE06-D3(BJ)": 4.89}, "band_edges_from_the_vacuum_eV": {"r²SCAN+rVV10": {"highest_filled": -5.45, "lowest_empty": -1.36}, "HSE06-D3(BJ)": {"highest_filled": -6.1, "lowest_empty": -1.22}}, "dipole_e_Å": 0.0, "positions_Å": "O58 5.91 2.96 8.12; Mg74 5.91 2.96 10.20; O85 4.43 1.48 10.24; O86 4.43 4.44 10.24; O89 7.40 1.48 10.24; O90 7.40 4.44 10.24"}, {"state": "Zn(CH₃)₂", "formula": "ZnC₂H₆", "bonded_neighbours_Å": {"Zn1": "C2 1.91, C6 1.91"}, "bader_charges_e": {"Zn1": 0.8, "C6": -0.37}}, {"state": "the surface with 1 Zn in place of its Mg atom", "formula": "Mg₄₇ZnO₄₈", "bonded_neighbours_Å": {"Zn96": "O85 2.11, O84 2.11, O88 2.11, O89 2.11, O58 2.11"}, "bonds_that_tie_it_to_the_surface_Å": {"Zn96": [2.11, 2.11, 2.11, 2.11, 2.11]}, "bader_charges_e": {"Zn96": 1.28}, "gap_eV": {"r²SCAN+rVV10": 3.7, "HSE06-D3(BJ)": 4.59}, "band_edges_from_the_vacuum_eV": {"r²SCAN+rVV10": {"highest_filled": -5.13, "lowest_empty": -1.43}, "HSE06-D3(BJ)": {"highest_filled": -5.86, "lowest_empty": -1.27}}, "dipole_e_Å": -0.03, "positions_Å": "O58 5.91 2.96 8.09; O84 4.42 1.47 10.24; O85 4.42 4.45 10.24; O88 7.41 1.47 10.24; O89 7.41 4.45 10.24; Zn96 5.91 2.96 10.21"}, {"state": "Mg(CH₃)₂", "formula": "MgC₂H₆", "bonded_neighbours_Å": {"Mg1": "C2 2.08, C6 2.08"}, "bader_charges_e": {"Mg1": 1.57, "C2": -0.69, "C6": -0.69}, "homo_lumo_gap_eV": {"r²SCAN+rVV10": 4.71, "HSE06-D3(BJ)": 5.1}, "positions_Å": "Mg1 9.11 8.09 8.20; C2 7.41 7.04 7.58; H3 7.35 6.05 8.03; H4 6.49 7.56 7.84; H5 7.39 6.89 6.49; C6 10.80 9.13 8.82; H7 11.34 9.58 7.98; H8 10.56 9.94 9.51; H9 11.52 8.48 9.34"}]}, "run_times": ["r²SCAN+rVV10 relaxation in our DFT code, with the learned potential PET-MAD choosing the steps, 2 runs (96 atoms): 31 to 71 s each on 16 vCPUs (AMD EPYC, Intel Xeon).", "r²SCAN+rVV10 single point in our DFT code, with a search for lower electronic states, 2 runs (96 atoms): 44 to 231 s each on 16 vCPUs (AMD EPYC, Intel Xeon).", "search for low forms with the learned potential PET-MAD and D3(BJ), 4 runs (96 to 97 atoms): 1,508 to 1,957 s each on 16 vCPUs (AMD EPYC).", "search for low forms with the learned potential PET-MAD and D3(BJ) (96 atoms): 1,757 s on 32 vCPUs (AMD EPYC).", "rev-vdW-DF2 single point in our DFT code, with a search for lower electronic states, 2 runs (96 atoms): 24 to 64 s each on 16 vCPUs (AMD EPYC, Intel Xeon).", "RPBE single point in our DFT code, with a search for lower electronic states, 2 runs (96 atoms): 19 to 44 s each on 16 vCPUs (AMD EPYC, Intel Xeon).", "HSE06-D3(BJ) single point in our DFT code, with a search for lower electronic states, 2 runs (96 atoms): 13 s each on one H100.", "ωB97M-V single point in our DFT code, with a search for lower electronic states (96 atoms): 21 s on one H200.", "search for a molecule's low forms with the learned potential OrbMol-v2, 2 runs (9 atoms): 12 to 13 s each on 8 vCPUs (AMD EPYC, Intel Xeon).", "r²SCAN+rVV10 relaxation of a molecule in our DFT code, with the learned potential OrbMol-v2 choosing the steps, 2 runs (9 atoms): 20 s each on 16 vCPUs (AMD EPYC).", "r²SCAN+rVV10 single point of a molecule in our DFT code, with a search for lower electronic states, 2 runs (9 atoms): 43 to 62 s each on 8 vCPUs (AMD EPYC).", "rev-vdW-DF2 single point of a molecule in our DFT code, with a search for lower electronic states, 2 runs (9 atoms): 28 to 58 s each on 8 vCPUs (AMD EPYC).", "RPBE single point of a molecule in our DFT code, with a search for lower electronic states, 2 runs (9 atoms): 15 to 25 s each on 8 vCPUs (AMD EPYC).", "HSE06-D3(BJ) single point of a molecule in our DFT code, with a search for lower electronic states, 2 runs (9 atoms): 36 to 60 s each on 8 vCPUs (AMD EPYC).", "a run of our DFT code that needed more memory, 2 runs (9 atoms): 50 to 91 s each on 8 vCPUs (AMD EPYC).", "ωB97M-V single point of a molecule in our DFT code, with a search for lower electronic states, 2 runs (9 atoms): 18 to 20 s each on one H200.", "ωB97M-V single point in our DFT code, with a search for lower electronic states (96 atoms): 22 s on one H100."]}